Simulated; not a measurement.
{"formula": "K2Ge(OH)6", "space_group": "R-3", "property": "refractive index and optical absorption", "method": {"name": "r²SCAN by independent particles, moved to HSE06's gap, without excitons, local fields, phonons or spin–orbit coupling", "program": "dft", "known_error": "In our tests on 54 crystals with direct gaps over 1.2 eV, it missed the refractive index measured below the gap by 3% on average, while Abbe numbers were about a quarter too high, and absorption near the edge was often only half the measured."}, "notes": ["The onsets share the error of HSE06's gap. In our tests on 19 crystals other than halides to which it gave over 6 eV, HSE06 missed the measured gap, mostly an edge of absorption, by 0.65 eV on average, and was usually too narrow.", "The remaining notes are on the crystal's structure and ground state.", "The gap in r²SCAN is typically 20 to 30% too narrow, by our tests."], "structure": {"cell": {"a": 6.39, "c": 12.329}, "sites": [["K", "6c", 0, 0, 0.2889], ["Ge", "3a", 0, 0, 0], ["O", "18f", 0.0572, 0.4722, 0.7547], ["H", "18f", 0.0226, 0.5785, 0.7981]], "relaxed_in": "r²SCAN", "starting_structure": "a calculated one, made by putting other elements into a structure from the Materials Project or the Crystallography Open Database and relaxing it with the learned potential PET-OMat"}, "values": {"refractive_index_at_long_wavelengths": 1.58, "electronic_permittivity": 2.51, "refractive_index_at_589_nm": 1.6, "refractive_index_at_589_nm_by_polarisation": {"across c": 1.59, "along c": 1.6}, "birefringence_at_long_wavelengths": 0.008, "birefringence_at_589_nm": 0.008, "abbe_number": 70, "onset_of_direct_absorption_at_1_per_μm_eV": 6.4, "onset_above_band_gap_eV": 0.14, "onset_of_direct_absorption_at_10_per_μm_eV": 7.52, "direct_absorption_at_589_nm_per_μm": 0, "efficiency_of_an_ideal_solar_cell_0.5_μm_thick_by_direct_absorption_percent": 0.0}, "ground_state": {"method": "r²SCAN", "program": "dft", "energy_above_hull_meV_per_atom": 0, "magnetic_order": "none"}, "notes_on_the_results": {"notes": ["Every transition is moved up by 1.21 eV, which makes the least direct gap 6.27 eV, as in HSE06. That is also its band gap.", "The transition across r²SCAN's least direct gap, at Γ, is forbidden or nearly so: its Kane energy 2|p|²/m is under 0.01 eV. The first transition at that point whose mean Kane energy is 1 eV or more lies 0.08 eV higher.", "Some polarisation reaches 1 per μm at 6.36 eV, and at 6.49 eV all of them do, a spread of 0.14 eV. By axis, it is first reached at 6.49 eV across c and 6.36 eV along c.", "Up to 13 eV, the mean ε₂, smoothed by 0.1 eV, has a peak of 2.4 at 10.8 eV."]}, "run_times": {"this_property": ["HSE06 single point with band energies (15 atoms, 50 k-points, bands at 3 k-points): 7 s on 16 vCPUs (AMD EPYC).", "r²SCAN single point with independent-particle optics (15 atoms, 5×5×5 k-mesh, 74 bands, k·p interpolation between the k-points): 41 s on 4 vCPUs (Intel Xeon).", "r²SCAN single point with independent-particle optics (15 atoms, 5×5×5 k-mesh, 1 k-point for the optics, 25 empty bands): 7 s on 4 vCPUs (AMD EPYC).", "Together these used 5.1 vCPU-minutes."]}}